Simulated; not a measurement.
{"formula": "Na10Co4O9", "space_group": "P-1", "property": "electric field gradients and quadrupole couplings", "method": {"name": "r²SCAN+U (U = 2.3 eV on Co)", "program": "dft", "known_error": "In our tests on 74 crystals, none a known magnet or with a U, 83 quadrupole couplings lay typically 10% from the measured ones, but small ones can be far off, and in four salts with nearly degenerate d orbitals Fe's Mössbauer splittings were mostly 1.6 to 3 times too large."}, "notes": ["The gradients are for atoms at rest. Vzz is the tensor's principal value of largest size. A coupling is the size of eQVzz/h, for the isotope's tabulated quadrupole moment Q (Stone, IAEA, INDC(NDS)-0833, 2021). A site's number counts its element's sites in the structure's order.", "The gradients are those of the magnetic state, whose order, uneven filling of the orbitals or slight distortion can give a site a gradient or an asymmetry that the structure's symmetry forbids. Where it makes a site's atoms differ, the largest is given. An NQR line leaves out the hyperfine field of that order, which would split it.", "The remaining notes are on the crystal's structure and ground state.", "In our tests on oxides, the gap in r²SCAN with a U missed measured ones by 0.5 eV on average, and was about as often too wide as too narrow.", "r²SCAN+U can choose the wrong magnetic order, or give one to a crystal that really has none."], "caution": "Some of these results are doubtful; see the notes after them.", "values": {"sites": {"Na1": {"Vzz_1e21_V_per_m2": -1.48, "asymmetry": 0.59, "Vzz_axis": "at 14° to its shortest bond (to O)", "isotope": "23Na", "quadrupole_coupling_size_MHz": 3.73, "highest_NQR_line_MHz": 1.97}, "Na2": {"Vzz_1e21_V_per_m2": 1.63, "asymmetry": 0.78, "Vzz_axis": "at 80° to its shortest bond (to O)", "isotope": "23Na", "quadrupole_coupling_size_MHz": 4.1, "highest_NQR_line_MHz": 2.25}, "Na3": {"Vzz_1e21_V_per_m2": -1.88, "asymmetry": 0.99, "isotope": "23Na", "quadrupole_coupling_size_MHz": 4.73, "highest_NQR_line_MHz": 2.72}, "Na4": {"Vzz_1e21_V_per_m2": -1.81, "asymmetry": 0.52, "Vzz_axis": "at 37° to its shortest bond (to O)", "isotope": "23Na", "quadrupole_coupling_size_MHz": 4.55, "highest_NQR_line_MHz": 2.37}, "Na5": {"Vzz_1e21_V_per_m2": 0.96, "asymmetry": 0.82, "Vzz_axis": "at 73° to its shortest bond (to O)", "isotope": "23Na", "quadrupole_coupling_size_MHz": 2.42, "highest_NQR_line_MHz": 1.34}, "Na6": {"Vzz_1e21_V_per_m2": -0.93, "asymmetry": 0.98, "isotope": "23Na", "quadrupole_coupling_size_MHz": 2.35, "highest_NQR_line_MHz": 1.35}, "Na7": {"Vzz_1e21_V_per_m2": -1.07, "asymmetry": 0.88, "Vzz_axis": "at 18° to its shortest bond (to O)", "isotope": "23Na", "quadrupole_coupling_size_MHz": 2.69, "highest_NQR_line_MHz": 1.51}, "Na8": {"Vzz_1e21_V_per_m2": 1.77, "asymmetry": 0.77, "Vzz_axis": "at 79° to its shortest bond (to O)", "isotope": "23Na", "quadrupole_coupling_size_MHz": 4.45, "highest_NQR_line_MHz": 2.44}, "Na9": {"Vzz_1e21_V_per_m2": -1.92, "asymmetry": 0.62, "Vzz_axis": "at 15° to its shortest bond (to O)", "isotope": "23Na", "quadrupole_coupling_size_MHz": 4.82, "highest_NQR_line_MHz": 2.56}, "Na10": {"Vzz_1e21_V_per_m2": 0.88, "asymmetry": 0.54, "Vzz_axis": "at 19° to its shortest bond (to O)", "isotope": "23Na", "quadrupole_coupling_size_MHz": 2.21, "highest_NQR_line_MHz": 1.15}, "Co1": {"Vzz_1e21_V_per_m2": -3.58, "asymmetry": 0.29, "isotope": "59Co", "quadrupole_coupling_size_MHz": 36.3, "highest_NQR_line_MHz": 7.71}, "Co2": {"Vzz_1e21_V_per_m2": -2.8, "asymmetry": 0.35, "isotope": "59Co", "quadrupole_coupling_size_MHz": 28.4, "highest_NQR_line_MHz": 6.01}, "Co3": {"Vzz_1e21_V_per_m2": -3.45, "asymmetry": 0.21, "isotope": "59Co", "quadrupole_coupling_size_MHz": 35.1, "highest_NQR_line_MHz": 7.48}, "Co4": {"Vzz_1e21_V_per_m2": -3.33, "asymmetry": 0.16, "isotope": "59Co", "quadrupole_coupling_size_MHz": 33.8, "highest_NQR_line_MHz": 7.23}, "O1": {"Vzz_1e21_V_per_m2": 3.2, "asymmetry": 0.28, "isotope": "17O", "quadrupole_coupling_size_MHz": 1.98, "highest_NQR_line_MHz": 0.585}, "O2": {"Vzz_1e21_V_per_m2": 2.33, "asymmetry": 0.26, "isotope": "17O", "quadrupole_coupling_size_MHz": 1.44, "highest_NQR_line_MHz": 0.427}, "O3": {"Vzz_1e21_V_per_m2": -3.41, "asymmetry": 0.68, "isotope": "17O", "quadrupole_coupling_size_MHz": 2.11, "highest_NQR_line_MHz": 0.589}, "O4": {"Vzz_1e21_V_per_m2": -4.3, "asymmetry": 0.87, "isotope": "17O", "quadrupole_coupling_size_MHz": 2.66, "highest_NQR_line_MHz": 0.719}, "O5": {"Vzz_1e21_V_per_m2": 2.09, "asymmetry": 0.18, "isotope": "17O", "quadrupole_coupling_size_MHz": 1.3, "highest_NQR_line_MHz": 0.386}, "O6": {"Vzz_1e21_V_per_m2": 3.76, "asymmetry": 0.54, "isotope": "17O", "quadrupole_coupling_size_MHz": 2.33, "highest_NQR_line_MHz": 0.664}, "O7": {"Vzz_1e21_V_per_m2": 2.37, "asymmetry": 0.6, "isotope": "17O", "quadrupole_coupling_size_MHz": 1.46, "highest_NQR_line_MHz": 0.414}, "O8": {"Vzz_1e21_V_per_m2": 2.63, "asymmetry": 0.69, "isotope": "17O", "quadrupole_coupling_size_MHz": 1.63, "highest_NQR_line_MHz": 0.453}, "O9": {"Vzz_1e21_V_per_m2": 3.61, "asymmetry": 0.91, "isotope": "17O", "quadrupole_coupling_size_MHz": 2.23, "highest_NQR_line_MHz": 0.599}}}, "structure": {"cell": {"a": 8.343, "b": 8.37, "c": 11.277, "alpha": 86.58, "beta": 70.67, "gamma": 61.1}, "sites": [["Na", "2i", 0.0103, 0.1287, 0.355], ["Na", "2i", 0.1107, 0.7187, 0.8747], ["Na", "2i", 0.1401, 0.1744, 0.6169], ["Na", "2i", 0.1535, 0.3865, 0.3862], ["Na", "2i", 0.1739, 0.8434, 0.1296], ["Na", "2i", 0.2585, 0.4728, 0.6181], ["Na", "2i", 0.3451, 0.0818, 0.1273], ["Na", "2i", 0.3777, 0.3331, 0.864], ["Na", "2i", 0.4774, 0.9246, 0.3775], ["Na", "2i", 0.4974, 0.3856, 0.1083], ["Co", "2i", 0.0619, 0.5374, 0.1417], ["Co", "2i", 0.2419, 0.0368, 0.8502], ["Co", "2i", 0.2955, 0.6806, 0.3589], ["Co", "2i", 0.4214, 0.7496, 0.6477], ["O", "2i", 0.0592, 0.3427, 0.2252], ["O", "2i", 0.092, 0.667, 0.4734], ["O", "2i", 0.1582, 0.9368, 0.7468], ["O", "2i", 0.2038, 0.2575, 0.7807], ["O", "2i", 0.2536, 0.5667, 0.0253], ["O", "2i", 0.3112, 0.8712, 0.2729], ["O", "2i", 0.3577, 0.9246, 0.9625], ["O", "2i", 0.3954, 0.21, 0.4673], ["O", "2i", 0.4423, 0.532, 0.7154]], "relaxed_in": "r²SCAN+U (U = 2.3 eV on Co)", "starting_structure": "a measured one from the Crystallography Open Database"}, "ground_state": {"method": "r²SCAN+U", "program": "dft", "energy_above_hull_meV_per_atom": 0, "magnetic_order": "antiferromagnetic"}, "notes_on_the_results": {"notes": ["Where the asymmetry is near 1, Vzz's sign and axis say little.", "The remaining notes are on the crystal's structure and ground state.", "The lowest calculated mixture of competing phases rests on the fitted energy of Co, with which that metal's compounds are usually off by 0.1 eV for each of its atoms, and seldom by over 0.3. Alloys and other metal-rich compounds of Co are left out in r²SCAN+U, and one of them might lower the mixture.", "The electrons with a U may settle in several states, and this is the lowest that a search found in this cell."]}, "run_times": {"this_property": ["r²SCAN+U single point with electric field gradients (92 atoms, 40 k-points, spin-polarised): 9.6 min on 32 vCPUs (Intel Xeon)."]}}